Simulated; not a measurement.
{"film": "amorphous In–Ga oxide (In:Ga = 1:1)", "defect": "one added H", "method": "Plane-wave PAW DFT in VASP 6.6.1, with the potentials In_d, Ga_d_GW, Zn, O and H, at 450 eV, in a periodic amorphous cell of about 72 metal atoms, made self-consistent at the one k-point (¼, ¼, ¼). Each run begins with a rough one in PBEsol, which in a charged cell gives a BRMIX warning, as it starts from neutral atoms. Every run is a single point at a structure that r²SCAN relaxed in our DFT code, in a cell that a learned potential had quenched. A defect's structure is a minimum from a search about one site. It needn't be the lowest there, nor its charge the stable one. The cell has one defect for about 100 O, and a uniform background cancels any charge. Its O are matched to the perfect film's by the least movement, which also names any vacant site, and a distance from the defect is from the nearest of that site and its H. r²SCAN and LAK are meta-GGAs, and HSE06 is a screened hybrid. A shift is a core electron's binding energy, as XPS sees it, less its element's mean in the perfect cell. An initial-state shift has no hole, and is that of the depth of r²SCAN's 1s level, for the metals too. A shift with the hole comes from the cost in total energy of taking an electron from one atom's O 1s, In 3d, Ga 2p or Zn 2p shell and out of the cell, while the valence electrons relax, without spin, and the atoms and the other core electrons are held. That cost less the 1s level's depth is set against its mean over eight O, or two atoms of that metal, drawn at random from the perfect cell, and the difference is added to the initial-state shift. A defect's cell is aligned with the perfect one on the levels of the half of the atoms that lie furthest from the defect. The atoms described are any hydroxyl's O, the nearest metal to any H on metal and, where electrons are trapped, the nearby metal or pair of metals whose spheres gain most s electrons in r²SCAN. Beside an H, those must also match the metals that hold the electrons in our DFT code. If that leaves no O or no metal, the most changed one is added, which is that within 4 Å whose 1s level the defect moves most, up or down. In, Ga and Zn count as bonded to O within 2.65, 2.35 and 2.5 Å, and to H within 2.45, 2.2 and 2.25, and H to O within 1.3.", "film's_making": "The film is modelled by 8 cubic, periodic and stoichiometric cells of 180 atoms, with no surface and no hydrogen of their own. A learned potential cooled each from a melt, at 10 K/ps from 1,900 to 700 K, at no pressure. r²SCAN relaxed the cells to zero pressure, though a cube keeps a shear stress of about 1 GPa, and aged them: it put a vacancy (neutral, and +2) or a proton at each O, or a hydride beside each metal atom, relaxed, undid that and relaxed again, and kept any form that was over 0.04 eV lower with no O–O or metal–metal bond. A wider search can still find lower ones. A sputtered or ALD film isn't made so, and its structure may differ.", "known_errors": "An initial-state shift can have the wrong sign beside a defect: in our first 450 or so defects, r²SCAN's hole added 0.4 to 1.0 eV at a hydroxyl, and took 0.3 to 1.0 eV from a metal with trapped electrons, 0.2 ± 0.1 from a hydride's metal and 0.1 ± 0.2 from an O beside a vacancy. Beside a charged defect that was alone, with no free carriers, the shifts would be roughly 0.2 eV higher for each positive charge and lower for each negative one, which can be 100% of them, and that isn't added. The few drawn atoms leave the zero of the shifts with a hole unsure by about 0.04 eV, or 8% of a shift of 0.5 eV. In five defects' cells, a cutoff of 600 eV or four k-points moved r²SCAN's shifts by at most 0.01 eV, or 2% of their mean size. Between gases, such shifts were within about 5% of those of PySCF with all electrons, though each metal had only two or three gases. No larger cell was tried, and no second code has repeated a film.", "lab_check": "Against hydroxyls' measured O 1s shifts in eight crystalline hydroxides and oxyhydroxides, r²SCAN's were 14% (0.16 eV) off on average, mostly too small, which passes our bar of 25%. LAK's and HSE06's were 12% off. In amorphous InGaZnO₄, ZnGa₂O₄ and ZnAl₂O₄, seven separations of O 1s from a metal's line, less the same in that metal's own oxide, were 92% (0.23 eV) off in r²SCAN, which misses that bar, though the sources themselves scatter by 0.1 to 0.3 eV. The shifts of metal–metal bonds in GaSe and InSe had the right sign and were 33% too small, but are too few for a test. No shift at a vacancy or a hydride was checked.", "series": "XPS shifts: added H atoms in amorphous In–Ga oxide (In:Ga = 1:1)", "cell": {"name": "cell 1, site 140", "atoms_with_no_defect": "In36 Ga36 O108", "side_Å": 13.14, "film's_density_g/cm³": 6.02}, "charge": "−1", "hydrogen_is": "a hydroxyl", "atoms_within_4_Å_of_the_defect_or_described_below,_by_their_numbers_in_this_cell,_xyz_in_Å": "H 180: 0.00 0.00 0.00; O 140: 0.26 -0.06 -0.96; O 169: -0.46 0.16 1.54; Ga 65: -1.14 1.03 -1.81; Ga 54: -0.47 -1.89 -1.49; Ga 52: 1.39 0.28 2.01; O 135: -1.07 2.25 -0.33; O 113: -0.16 -2.56 0.21; Ga 45: -1.31 -1.45 1.98; In 24: 2.59 0.69 -1.01; O 133: 2.16 1.61 0.99; O 175: -1.74 -0.75 -2.31; In 0: -1.96 1.79 1.50; O 125: 2.14 -1.36 1.73; In 28: 0.69 3.13 0.32; O 152: -2.81 -1.48 0.95; O 118: 1.61 2.55 -1.50; Ga 44: 1.36 -3.12 1.42; O 123: 0.65 -2.17 -2.94; O 161: -0.18 1.49 -3.42; O 111: -0.04 -2.53 2.77; O 171: -0.20 3.06 2.31; O 158: -2.92 1.62 -1.98; Ga 47: 3.36 -1.85 -0.66; O 114: 1.08 0.79 3.74", "about_this_form": ["In r²SCAN this form's highest filled level lies over the conduction edge or within 0.3 eV of it, so in a larger cell the band may take its electrons.", "Its H is bonded as at charge +1, and metals nearby trap the two further electrons. Except in Ga-rich films with no In, such forms nearly always lie over their site's form at +1 in HSE06, even with the Fermi level at the conduction edge.", "The film doesn't go back once this defect is undone, so its changes include a lasting rearrangement."], "atoms": [{"line": "O 1s of atom 140", "is": "a hydroxyl's O", "neighbours_(and_how_many_O_each_metal_has)": "Ga at 1.98 Å (5 O), Ga at 2.04 Å (5 O), In at 2.44 Å (5 O); H at 1.001 Å", "from_the_defect_Å": 1.0, "in_the_perfect_film": "Ga at 1.84 Å (4 O), Ga at 1.86 Å (4 O), In at 2.08 Å (6 O)", "moved_from_there_Å": 1.99, "initial-state_shift_in_r²SCAN_eV": 0.38, "of_which_the_change_from_the_perfect_film_eV": 0.46, "shift_with_the_hole_eV": {"r²SCAN": 0.84, "LAK": 0.94, "HSE06": 0.77}}, {"line": "In 3d of atom 24", "is": "a metal with a share of the trapped electrons", "neighbours": "O at 2.15, 2.24, 2.24, 2.30 and 2.44 Å; nearest metal Ga at 2.68 Å", "from_the_defect_Å": 2.86, "in_the_perfect_film": "O at 2.08, 2.13, 2.16, 2.18, 2.20 and 2.23 Å; nearest metal In at 3.21 Å", "moved_from_there_Å": 0.44, "s_electrons_gained_in_r²SCAN": 0.12, "initial-state_shift_in_r²SCAN_eV": -0.07, "of_which_the_change_from_the_perfect_film_eV": 0.02, "shift_with_the_hole_eV": {"r²SCAN": -0.7, "LAK": -0.72, "HSE06": -0.82}}, {"line": "Ga 2p of atom 47", "is": "a metal with a share of the trapped electrons", "neighbours": "O at 1.87, 1.88 and 2.03 Å; nearest metal In at 2.68 Å", "from_the_defect_Å": 3.89, "in_the_perfect_film": "O at 1.80, 1.84, 1.85 and 1.92 Å; nearest metal Ga at 2.88 Å", "moved_from_there_Å": 0.24, "s_electrons_gained_in_r²SCAN": 0.11, "initial-state_shift_in_r²SCAN_eV": -0.45, "of_which_the_change_from_the_perfect_film_eV": -0.18, "shift_with_the_hole_eV": {"r²SCAN": -1.21, "LAK": -1.29, "HSE06": -1.32}}], "other_atoms_within_4_Å": {"columns": "the atom (and its neighbours), its distance from the defect in Å, its initial-state shift in r²SCAN, and the change in that from the perfect film, in eV", "rows": ["O 169 (InGa2) 1.61 0.14 0.06", "Ga 65 (5 O) 2.38 -0.20 -0.12", "Ga 54 (5 O, was 4 O) 2.45 -0.21 -0.04", "Ga 52 (4 O) 2.46 -0.09 0.02", "O 135 (In2Ga) 2.52 -0.39 -0.40", "O 113 (InGa2) 2.57 -0.27 -0.44", "Ga 45 (4 O) 2.78 -0.12 0.06", "O 133 (In3Ga) 2.87 0.18 -0.21", "O 175 (InGa2, was In2Ga2) 2.99 -0.30 -0.45", "In 0 (6 O) 3.05 0.04 -0.07", "O 125 (Ga3) 3.07 -0.17 0.08", "In 28 (6 O) 3.23 -0.45 -0.54", "O 152 (In2Ga) 3.32 -0.41 0.14", "O 118 (In2Ga, was In2Ga2) 3.36 -0.66 -0.80", "Ga 44 (6 O) 3.69 -0.22 -0.14", "O 123 (In2Ga) 3.71 -0.27 0.14", "O 161 (InGa3) 3.73 0.03 0.02", "O 111 (Ga3) 3.75 -0.03 -0.05", "O 171 (In2Ga2) 3.84 -0.21 -0.25", "O 158 (InGa2, was In2Ga2) 3.88 -0.29 -0.22", "O 114 (InGa2) 3.98 0.06 0.09"]}, "initial-state_shifts_in_r²SCAN_of_the_cell's_107_O_other_than_a_hydroxyl's": {"mean_change_from_the_perfect_film_of_the_14_within_4_Å_eV": -0.16, "greatest_eV": {"here": 0.93, "at_the_same_sites_in_the_perfect_film": 0.97}, "number_over_+0.8_eV": {"here": 3, "at_the_same_sites_in_the_perfect_film": 2}}, "rough_addition_to_the_shifts_beside_the_defect_if_it_were_alone,_with_no_background_or_free_carriers,_as_a_point_charge_in_the_film's_calculated_static_permittivity_eV": -0.2, "mean_seconds_for_one_hole_on_16_vCPUs,_with_the_last_two_starting_from_r²SCAN's_orbitals": {"the start in PBEsol": 250, "r²SCAN": 393, "LAK": 525, "HSE06": 2460}, "run_times": ["r²SCAN ground state, with core levels and field gradients, in VASP, 2 runs (180 to 181 atoms): 469 to 832 s each on 16 vCPUs (AMD EPYC).", "single points with a core hole in r²SCAN, then LAK, then HSE06, in VASP, 3 runs (181 atoms): 2,813 to 4,819 s each on 16 vCPUs (AMD EPYC, Intel Xeon).", "LAK ground state, with core levels and field gradients, in VASP (181 atoms): 856 s on 16 vCPUs (Intel Xeon).", "HSE06 ground state, with core levels and field gradients, in VASP (181 atoms): 3,609 s on 16 vCPUs (AMD EPYC)."]}